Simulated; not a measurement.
{"material": "amorphous SiZrO₄ on InP", "family": "amorphous insulators on silicon, germanium and other cubic channels", "design": {"channel": "InP", "host": "Si", "guest": "Zr", "share": 0.5, "nitrogen": 0}, "what": "one periodic stack of amorphous SiZrO₄ and InP(001), with two interfaces", "formula": "In48Zr25O112P40Si25", "method": "A stack is periodic, with two abrupt interfaces on InP(001), and has no native oxide, interlayer, hydrogen or fixed charge. Both of the channel's faces end in In. The insulator has just enough extra anions to take the electrons of the faces' cut bonds. The insulator was melted and quenched between the faces by the learned potential PET-MAD, with every mass set to 25 u, under restraints that keep the channel whole, its back bonds free of anions, the anions apart and the film unpolarised. Then r²SCAN relaxed it for up to about eight steps at one k-point, with the channel's inner planes held, and lined up the two sides by the potentials at their atoms. The insulator's edges are medians over 6 cells of the glass alone, which PET-MAD quenched and r²SCAN relaxed. They are from PBE0 with 1/ε∞ of exact exchange, in one snapshot of PET-MAD's zero-point and 300 K vibrations. The channel's edges are HSE06's at r²SCAN's lattice, with the valence edge raised as spin–orbit coupling raises r²SCAN's. The code is our DFT code, but for the channel's lattice and spin–orbit shift and the glass's ε∞, which are VASP's.", "check_against_measurements": {"summary": "This method failed its check, against internal photoemission from one group on 12 channels and photoemission from seven groups on silicon. Between channels, a change in the insulator's conduction edge over the channel's valence edge was 0.68 eV off (root mean square), where 0.5 was allowed and predicting no change gives 0.70. A change of insulator was 0.69 eV off for electrons, against 0.64, and 0.87 for holes, against 0.92. Without silica, both were about twice as far off as predicting no change. Against internal photoemission, the conduction edges of insulators other than silica lay 0.5 eV too low on silicon, on average, and 0.5 eV too high on germanium. Barriers for holes were 0.7 eV too high on average, and Al₂O₃'s and HfO₂'s on silicon 0.9 to 2.3 eV too high. Nine of the alloy channels weren't compared, SiGe among them. The channel's gap, which the barrier for electrons subtracts, is unchecked, as are the density, the permittivity and the bonds.", "properties": {}}, "caveats": ["The potential feels no long-range field, and it sets where the ions near the interface end up, and so the interface's dipole. Melting eight pairs again in r²SCAN moved their mean barriers by up to 0.7 eV, and the standard errors leave that out.", "A stack has a gap if r²SCAN gives it over 0.3 eV at its one k-point. The others are averaged in, and the mean is unsound if they are the majority.", "By our own rule, a cell is partly crystallised if its cations' strongest Bragg peak is over half a perfect crystal's. Glassy ones have 0.15 to 0.4 of it, and some lie between.", "The hybrid's gaps of these glasses can miss those of real films by about 2 eV either way. Silica's is 9.9 eV against a measured 8.9 (Afanas'ev and Stesmans, 2000)."], "this_stack": {"electron_barrier_ev": 2.831, "hole_barrier_ev": 3.148, "r2scan_gap_at_one_k_point_ev": 1.638}, "mean_of_all_stacks": {"electron_barrier_ev": 2.894, "hole_barrier_ev": 3.085, "percent_with_a_gap": 100.0}, "partly_crystallised": false, "strongest_bragg_peak_of_the_cations": 0.189, "mean_atom_of_the_channel_faces": {"bonds_to_insulator_anions": 2.438, "bonds_to_insulator_cations": 0.25, "bonds_along_the_face": 0.0, "share_with_under_four_bonds": 0.0}, "largest_force_left_ev_angstrom": 0.079, "quench_ps": 14.1, "structure_from_learned_potential": {"lattice_angstrom": [[11.81, 0.0, 0.0], [0.0, 11.81, 0.0], [0.0, 0.0, 32.566]], "sites_fractional": [["In", 0.0049, 0.0241, 0.4585], ["In", 0.2272, 0.2449, 0.4567], ["In", 0.0269, 0.5317, 0.4346], ["In", 0.2503, 0.7588, 0.4474], ["In", 0.5146, 0.0247, 0.4508], ["In", 0.7493, 0.2612, 0.453], ["In", 0.5558, 0.4964, 0.4577], ["In", 0.7774, 0.7561, 0.4668], ["P", 0.1424, 0.379, 0.4033], ["P", 0.3703, 0.1353, 0.4102], ["P", 0.1161, 0.8863, 0.4088], ["P", 0.3923, 0.6244, 0.4142], ["P", 0.6287, 0.3731, 0.4006], ["P", 0.8741, 0.1311, 0.4096], ["P", 0.6332, 0.874, 0.4151], ["P", 0.871, 0.6508, 0.4052], ["In", 0.0022, 0.2533, 0.3632], ["In", 0.2508, 0.0039, 0.3638], ["In", 0.0055, 0.7618, 0.3606], ["In", 0.2679, 0.5114, 0.3626], ["In", 0.4953, 0.2489, 0.3612], ["In", 0.7505, 0.9996, 0.365], ["In", 0.506, 0.7546, 0.3654], ["In", 0.7561, 0.5075, 0.3617], ["P", 0.125, 0.125, 0.3173], ["P", 0.375, 0.375, 0.3173], ["P", 0.125, 0.625, 0.3173], ["P", 0.375, 0.875, 0.3173], ["P", 0.625, 0.125, 0.3173], ["P", 0.875, 0.375, 0.3173], ["P", 0.625, 0.625, 0.3173], ["P", 0.875, 0.875, 0.3173], ["In", 0.0, 0.0, 0.272], ["In", 0.25, 0.25, 0.272], ["In", 0.0, 0.5, 0.272], ["In", 0.25, 0.75, 0.272], ["In", 0.5, 0.0, 0.272], ["In", 0.75, 0.25, 0.272], ["In", 0.5, 0.5, 0.272], ["In", 0.75, 0.75, 0.272], ["P", 0.125, 0.375, 0.2267], ["P", 0.375, 0.125, 0.2267], ["P", 0.125, 0.875, 0.2267], ["P", 0.375, 0.625, 0.2267], ["P", 0.625, 0.375, 0.2267], ["P", 0.875, 0.125, 0.2267], ["P", 0.625, 0.875, 0.2267], ["P", 0.875, 0.625, 0.2267], ["In", 0.0, 0.25, 0.1813], ["In", 0.25, 0.0, 0.1813], ["In", 0.0, 0.75, 0.1813], ["In", 0.25, 0.5, 0.1813], ["In", 0.5, 0.25, 0.1813], ["In", 0.75, 0.0, 0.1813], ["In", 0.5, 0.75, 0.1813], ["In", 0.75, 0.5, 0.1813], ["P", 0.125, 0.125, 0.136], ["P", 0.375, 0.375, 0.136], ["P", 0.125, 0.625, 0.136], ["P", 0.375, 0.875, 0.136], ["P", 0.625, 0.125, 0.136], ["P", 0.875, 0.375, 0.136], ["P", 0.625, 0.625, 0.136], ["P", 0.875, 0.875, 0.136], ["In", 0.0009, 0.9972, 0.0914], ["In", 0.2565, 0.245, 0.0925], ["In", 0.9956, 0.5059, 0.0894], ["In", 0.2504, 0.7482, 0.0901], ["In", 0.5041, 0.998, 0.0889], ["In", 0.7538, 0.2443, 0.0913], ["In", 0.5003, 0.4993, 0.09], ["In", 0.7464, 0.7516, 0.0894], ["P", 0.1322, 0.3754, 0.049], ["P", 0.3857, 0.1348, 0.0461], ["P", 0.1203, 0.8711, 0.0463], ["P", 0.3747, 0.6244, 0.0441], ["P", 0.618, 0.3568, 0.0489], ["P", 0.8706, 0.1115, 0.0449], ["P", 0.6149, 0.8614, 0.0416], ["P", 0.8683, 0.6255, 0.0417], ["In", 0.0021, 0.2498, 0.0107], ["In", 0.2488, 0.0079, 0.0099], ["In", 0.0036, 0.746, 0.9964], ["In", 0.2769, 0.4643, 0.0021], ["In", 0.5259, 0.2326, 0.9903], ["In", 0.7655, 0.9605, 0.0005], ["In", 0.4629, 0.751, 0.9864], ["In", 0.7329, 0.4875, 0.0056], ["O", 0.8299, 0.5634, 0.7613], ["O", 0.2083, 0.3969, 0.7056], ["O", 0.7318, 0.4046, 0.6293], ["Zr", 0.1146, 0.1042, 0.5771], ["O", 0.1225, 0.1304, 0.4817], ["O", 0.5014, 0.0797, 0.9606], ["O", 0.9521, 0.7456, 0.6207], ["Zr", 0.0483, 0.6569, 0.5292], ["O", 0.9054, 0.0498, 0.68], ["Zr", 0.8491, 0.3141, 0.9324], ["O", 0.3012, 0.1385, 0.6423], ["O", 0.6245, 0.1469, 0.4785], ["O", 0.3342, 0.6041, 0.621], ["O", 0.9478, 0.339, 0.6789], ["Zr", 0.6419, 0.685, 0.8448], ["Si", 0.7072, 0.1281, 0.9163], ["O", 0.757, 0.9931, 0.7648], ["O", 0.4059, 0.6042, 0.9484], ["Si", 0.7136, 0.4916, 0.7541], ["O", 0.8583, 0.2647, 0.5108], ["O", 0.2902, 0.752, 0.8259], ["Si", 0.8175, 0.2919, 0.7963], ["O", 0.9498, 0.7493, 0.9009], ["Zr", 0.747, 0.9799, 0.7007], ["Zr", 0.4025, 0.3949, 0.5481], ["O", 0.4385, 0.3939, 0.9814], ["O", 0.0737, 0.5628, 0.8971], ["O", 0.5491, 0.9785, 0.8047], ["Zr", 0.9004, 0.0616, 0.8102], ["O", 0.9161, 0.5893, 0.841], ["O", 0.3061, 0.8928, 0.4827], ["O", 0.8833, 0.8558, 0.9696], ["O", 0.6831, 0.2319, 0.9499], ["O", 0.241, 0.4498, 0.5747], ["Si", 0.3402, 0.3754, 0.6948], ["O", 0.3516, 0.3587, 0.6444], ["O", 0.8668, 0.5619, 0.6672], ["O", 0.8531, 0.9106, 0.492], ["Zr", 0.9833, 0.6124, 0.7744], ["Zr", 0.4958, 0.6405, 0.6318], ["O", 0.4633, 0.4213, 0.9031], ["O", 0.4167, 0.7828, 0.7567], ["Si", 0.1488, 0.3838, 0.5436], ["Zr", 0.2003, 0.1194, 0.8535], ["O", 0.1393, 0.1259, 0.9822], ["O", 0.1958, 0.3051, 0.835], ["O", 0.0448, 0.9449, 0.6148], ["O", 0.0404, 0.4633, 0.5332], ["Zr", 0.4761, 0.862, 0.7008], ["Zr", 0.849, 0.4498, 0.5104], ["O", 0.5059, 0.8202, 0.6344], ["O", 0.7433, 0.0076, 0.9381], ["O", 0.1418, 0.6489, 0.9782], ["Si", 0.2126, 0.5602, 0.6066], ["O", 0.7071, 0.5304, 0.8443], ["Zr", 0.2751, 0.1199, 0.708], ["O", 0.9849, 0.992, 0.7627], ["O", 0.4784, 0.6612, 0.8457], ["O", 0.5776, 0.002, 0.6749], ["Zr", 0.5426, 0.8745, 0.5775], ["O", 0.053, 0.458, 0.7646], ["O", 0.6998, 0.5153, 0.5581], ["Zr", 0.0908, 0.2894, 0.7855], ["Zr", 0.3056, 0.8995, 0.7826], ["O", 0.4468, 0.0397, 0.5141], ["O", 0.95, 0.7745, 0.7537], ["O", 0.9741, 0.0843, 0.5437], ["Zr", 0.2173, 0.6117, 0.9261], ["O", 0.1745, 0.1916, 0.7499], ["Zr", 0.4545, 0.6066, 0.7458], ["Si", 0.7857, 0.9453, 0.5347], ["Si", 0.8673, 0.172, 0.5466], ["O", 0.3782, 0.2551, 0.7132], ["O", 0.0754, 0.7168, 0.8339], ["O", 0.6972, 0.4113, 0.4869], ["O", 0.726, 0.1311, 0.655], ["O", 0.5366, 0.8553, 0.9437], ["O", 0.1232, 0.5189, 0.64], ["O", 0.1755, 0.9282, 0.8363], ["O", 0.6494, 0.6503, 0.4924], ["O", 0.7883, 0.8333, 0.6819], ["O", 0.0366, 0.6234, 0.713], ["Si", 0.3899, 0.234, 0.6286], ["O", 0.564, 0.6938, 0.5706], ["Si", 0.0048, 0.6553, 0.8727], ["O", 0.2403, 0.0223, 0.5501], ["O", 0.6152, 0.8751, 0.734], ["O", 0.2, 0.7676, 0.8988], ["O", 0.7719, 0.1755, 0.8145], ["O", 0.3453, 0.5632, 0.7891], ["O", 0.7604, 0.0829, 0.5405], ["Si", 0.0347, 0.8805, 0.7424], ["O", 0.4055, 0.9872, 0.8947], ["O", 0.1465, 0.032, 0.6872], ["O", 0.9057, 0.4223, 0.4569], ["Si", 0.4875, 0.4865, 0.9461], ["O", 0.8601, 0.3643, 0.9905], ["O", 0.0387, 0.1365, 0.6339], ["O", 0.3281, 0.0513, 0.8115], ["O", 0.8679, 0.954, 0.8549], ["O", 0.6154, 0.1082, 0.8814], ["O", 0.4699, 0.2998, 0.5061], ["O", 0.6621, 0.887, 0.5323], ["O", 0.874, 0.3747, 0.8316], ["O", 0.1203, 0.2665, 0.5655], ["O", 0.6415, 0.2946, 0.5667], ["O", 0.2413, 0.441, 0.9383], ["O", 0.4183, 0.4799, 0.7085], ["Si", 0.4505, 0.9631, 0.942], ["O", 0.8239, 0.1798, 0.8972], ["O", 0.8867, 0.6235, 0.5102], ["Zr", 0.8305, 0.8697, 0.9059], ["Si", 0.9677, 0.8504, 0.5898], ["Zr", 0.3074, 0.3632, 0.8844], ["Si", 0.5977, 0.1006, 0.6402], ["Si", 0.8294, 0.485, 0.856], ["O", 0.2463, 0.3625, 0.5079], ["O", 0.3626, 0.9765, 0.7247], ["Zr", 0.4755, 0.0796, 0.8506], ["O", 0.6879, 0.7996, 0.8042], ["O", 0.8676, 0.2383, 0.5895], ["O", 0.1653, 0.8562, 0.7542], ["O", 0.392, 0.8635, 0.5565], ["O", 0.6987, 0.4608, 0.706], ["Zr", 0.9197, 0.7242, 0.68], ["O", 0.6076, 0.5706, 0.7682], ["O", 0.2896, 0.5456, 0.8665], ["Si", 0.1795, 0.8011, 0.8523], ["O", 0.051, 0.1453, 0.8245], ["O", 0.1247, 0.6479, 0.4747], ["O", 0.7195, 0.3682, 0.7753], ["Si", 0.3366, 0.9549, 0.525], ["O", 0.5755, 0.0475, 0.5938], ["O", 0.5185, 0.2091, 0.6448], ["O", 0.5185, 0.463, 0.5967], ["O", 0.4929, 0.5295, 0.5195], ["O", 0.2215, 0.2247, 0.9111], ["Si", 0.352, 0.6243, 0.8331], ["O", 0.6166, 0.5206, 0.9581], ["O", 0.8423, 0.4608, 0.9041], ["Si", 0.742, 0.5098, 0.6628], ["O", 0.0196, 0.875, 0.6907], ["Si", 0.0327, 0.0053, 0.663], ["O", 0.026, 0.8172, 0.5468], ["Si", 0.1165, 0.1618, 0.9346], ["Zr", 0.8877, 0.2116, 0.6489], ["Zr", 0.0591, 0.4615, 0.6931], ["O", 0.6541, 0.6029, 0.6464], ["Si", 0.6043, 0.6026, 0.5363], ["O", 0.4645, 0.6911, 0.6904], ["Si", 0.6498, 0.9138, 0.7815], ["O", 0.406, 0.2423, 0.5781], ["O", 0.1582, 0.6463, 0.5743], ["Zr", 0.5573, 0.1746, 0.5346], ["O", 0.0106, 0.2512, 0.9431], ["O", 0.9245, 0.2524, 0.7685], ["Si", 0.6472, 0.4146, 0.5899], ["O", 0.711, 0.764, 0.8908], ["O", 0.3856, 0.2193, 0.8608], ["O", 0.1004, 0.061, 0.902], ["O", 0.3468, 0.9093, 0.9711], ["O", 0.8439, 0.9033, 0.5776]]}, "structure_after_r2scan": {"lattice_angstrom": [[11.81, 0.0, 0.0], [0.0, 11.81, 0.0], [0.0, 0.0, 32.566]], "sites_fractional": [["In", 0.9951, 0.0229, 0.4646], ["In", 0.2278, 0.2339, 0.4592], ["In", 0.0224, 0.5246, 0.4332], ["In", 0.2448, 0.758, 0.4465], ["In", 0.5137, 0.017, 0.4509], ["In", 0.7383, 0.2641, 0.4497], ["In", 0.5466, 0.501, 0.4559], ["In", 0.7727, 0.7492, 0.467], ["P", 0.1422, 0.3705, 0.4051], ["P", 0.3682, 0.1291, 0.4112], ["P", 0.1103, 0.8904, 0.4109], ["P", 0.3877, 0.6241, 0.4141], ["P", 0.6199, 0.3773, 0.3989], ["P", 0.8739, 0.1301, 0.4116], ["P", 0.6338, 0.8697, 0.4152], ["P", 0.8703, 0.6496, 0.4046], ["In", 0.0001, 0.2504, 0.3635], ["In", 0.2475, 0.0009, 0.364], ["In", 0.0055, 0.7626, 0.361], ["In", 0.2645, 0.507, 0.363], ["In", 0.4912, 0.2451, 0.3611], ["In", 0.7515, 0.9986, 0.3656], ["In", 0.5048, 0.7532, 0.3651], ["In", 0.7556, 0.5067, 0.3615], ["P", 0.125, 0.125, 0.3173], ["P", 0.375, 0.375, 0.3173], ["P", 0.125, 0.625, 0.3173], ["P", 0.375, 0.875, 0.3173], ["P", 0.625, 0.125, 0.3173], ["P", 0.875, 0.375, 0.3173], ["P", 0.625, 0.625, 0.3173], ["P", 0.875, 0.875, 0.3173], ["In", 0.0, 0.0, 0.272], ["In", 0.25, 0.25, 0.272], ["In", 0.0, 0.5, 0.272], ["In", 0.25, 0.75, 0.272], ["In", 0.5, 0.0, 0.272], ["In", 0.75, 0.25, 0.272], ["In", 0.5, 0.5, 0.272], ["In", 0.75, 0.75, 0.272], ["P", 0.125, 0.375, 0.2267], ["P", 0.375, 0.125, 0.2267], ["P", 0.125, 0.875, 0.2267], ["P", 0.375, 0.625, 0.2267], ["P", 0.625, 0.375, 0.2267], ["P", 0.875, 0.125, 0.2267], ["P", 0.625, 0.875, 0.2267], ["P", 0.875, 0.625, 0.2267], ["In", 0.0, 0.25, 0.1813], ["In", 0.25, 0.0, 0.1813], ["In", 0.0, 0.75, 0.1813], ["In", 0.25, 0.5, 0.1813], ["In", 0.5, 0.25, 0.1813], ["In", 0.75, 0.0, 0.1813], ["In", 0.5, 0.75, 0.1813], ["In", 0.75, 0.5, 0.1813], ["P", 0.125, 0.125, 0.136], ["P", 0.375, 0.375, 0.136], ["P", 0.125, 0.625, 0.136], ["P", 0.375, 0.875, 0.136], ["P", 0.625, 0.125, 0.136], ["P", 0.875, 0.375, 0.136], ["P", 0.625, 0.625, 0.136], ["P", 0.875, 0.875, 0.136], ["In", 0.0025, 0.9949, 0.0906], ["In", 0.2582, 0.2435, 0.0918], ["In", 0.9976, 0.5034, 0.0891], ["In", 0.2524, 0.7456, 0.0898], ["In", 0.5059, 0.996, 0.0887], ["In", 0.7556, 0.2422, 0.0907], ["In", 0.5025, 0.4969, 0.0897], ["In", 0.7486, 0.7495, 0.0889], ["P", 0.1329, 0.3725, 0.0478], ["P", 0.3873, 0.1313, 0.0452], ["P", 0.1209, 0.866, 0.0451], ["P", 0.3764, 0.6209, 0.0433], ["P", 0.6187, 0.3534, 0.0482], ["P", 0.8702, 0.1068, 0.0435], ["P", 0.6152, 0.8575, 0.041], ["P", 0.8707, 0.6227, 0.0408], ["In", 0.0037, 0.2439, 0.01], ["In", 0.2526, 0.0006, 0.0092], ["In", 0.0056, 0.7414, 0.9945], ["In", 0.2773, 0.4631, 0.0007], ["In", 0.5279, 0.228, 0.9898], ["In", 0.7657, 0.9545, 0.9984], ["In", 0.4672, 0.7457, 0.9861], ["In", 0.7355, 0.483, 0.005], ["O", 0.8324, 0.5542, 0.7606], ["O", 0.223, 0.4099, 0.7035], ["O", 0.7272, 0.4063, 0.6269], ["Zr", 0.1066, 0.1003, 0.5641], ["O", 0.1252, 0.1217, 0.4903], ["O", 0.5035, 0.0738, 0.96], ["O", 0.9534, 0.7391, 0.6149], ["Zr", 0.0416, 0.6544, 0.5264], ["O", 0.9172, 0.0443, 0.6755], ["Zr", 0.8533, 0.31, 0.9318], ["O", 0.3276, 0.1286, 0.6457], ["O", 0.6172, 0.1473, 0.4768], ["O", 0.3267, 0.6, 0.6195], ["O", 0.9593, 0.3315, 0.6754], ["Zr", 0.6463, 0.6773, 0.8404], ["Si", 0.7101, 0.1246, 0.9154], ["O", 0.7654, 0.9867, 0.7622], ["O", 0.406, 0.5986, 0.9475], ["Si", 0.7167, 0.4818, 0.7532], ["O", 0.8437, 0.2644, 0.5085], ["O", 0.291, 0.7439, 0.8236], ["Si", 0.8192, 0.2832, 0.7958], ["O", 0.9488, 0.7392, 0.8992], ["Zr", 0.7558, 0.9762, 0.6978], ["Zr", 0.3964, 0.3905, 0.5477], ["O", 0.4387, 0.39, 0.981], ["O", 0.0798, 0.5566, 0.8938], ["O", 0.5601, 0.9736, 0.8032], ["Zr", 0.9066, 0.0518, 0.8072], ["O", 0.9202, 0.5803, 0.8387], ["O", 0.3056, 0.8892, 0.4824], ["O", 0.8832, 0.8497, 0.9672], ["O", 0.6866, 0.2258, 0.9501], ["O", 0.2332, 0.4448, 0.5738], ["Si", 0.3525, 0.3769, 0.6933], ["O", 0.3575, 0.3523, 0.6434], ["O", 0.8563, 0.5657, 0.6641], ["O", 0.846, 0.9082, 0.491], ["Zr", 0.9848, 0.6082, 0.7717], ["Zr", 0.4869, 0.6375, 0.6318], ["O", 0.4657, 0.4143, 0.9028], ["O", 0.4277, 0.7843, 0.7571], ["Si", 0.1419, 0.3834, 0.5414], ["Zr", 0.2055, 0.1148, 0.8528], ["O", 0.1418, 0.1185, 0.9815], ["O", 0.1967, 0.299, 0.8349], ["O", 0.0504, 0.9379, 0.6098], ["O", 0.0345, 0.4632, 0.5303], ["Zr", 0.4775, 0.865, 0.6993], ["Zr", 0.837, 0.4492, 0.5081], ["O", 0.5108, 0.8189, 0.6342], ["O", 0.7434, 0.0011, 0.9357], ["O", 0.1437, 0.6428, 0.9758], ["Si", 0.2054, 0.5588, 0.604], ["O", 0.7109, 0.5222, 0.8425], ["Zr", 0.281, 0.1209, 0.7074], ["O", 0.9921, 0.9861, 0.7585], ["O", 0.4821, 0.6554, 0.8418], ["O", 0.5832, 0.0035, 0.6745], ["Zr", 0.5384, 0.8721, 0.5771], ["O", 0.0565, 0.4536, 0.7626], ["O", 0.6922, 0.5156, 0.5569], ["Zr", 0.0905, 0.2862, 0.7854], ["Zr", 0.3087, 0.8941, 0.7812], ["O", 0.4524, 0.0263, 0.5158], ["O", 0.9558, 0.7697, 0.749], ["O", 0.9557, 0.0778, 0.5349], ["Zr", 0.2214, 0.6072, 0.9241], ["O", 0.1742, 0.1998, 0.7466], ["Zr", 0.4597, 0.6081, 0.7427], ["Si", 0.7802, 0.9414, 0.5339], ["Si", 0.8524, 0.1692, 0.543], ["O", 0.3841, 0.258, 0.7144], ["O", 0.0756, 0.7126, 0.8317], ["O", 0.6862, 0.4147, 0.4855], ["O", 0.7369, 0.122, 0.652], ["O", 0.542, 0.8486, 0.9431], ["O", 0.1143, 0.5195, 0.6372], ["O", 0.1789, 0.9216, 0.8338], ["O", 0.6367, 0.6498, 0.4917], ["O", 0.7975, 0.8306, 0.6781], ["O", 0.0352, 0.6147, 0.7101], ["Si", 0.4034, 0.2298, 0.6285], ["O", 0.5556, 0.6888, 0.5711], ["Si", 0.0071, 0.6481, 0.8704], ["O", 0.2461, 0.019, 0.5506], ["O", 0.622, 0.8716, 0.7307], ["O", 0.201, 0.7624, 0.8965], ["O", 0.778, 0.1649, 0.8139], ["O", 0.3497, 0.5604, 0.7847], ["O", 0.7463, 0.0784, 0.539], ["Si", 0.0418, 0.875, 0.7377], ["O", 0.4135, 0.9792, 0.893], ["O", 0.1527, 0.0351, 0.6838], ["O", 0.8942, 0.421, 0.4546], ["Si", 0.4887, 0.4814, 0.9456], ["O", 0.8629, 0.3609, 0.9897], ["O", 0.0468, 0.1293, 0.6259], ["O", 0.3325, 0.0454, 0.8101], ["O", 0.8732, 0.9453, 0.8521], ["O", 0.617, 0.1109, 0.8804], ["O", 0.4581, 0.2924, 0.5055], ["O", 0.661, 0.8751, 0.5328], ["O", 0.8773, 0.3651, 0.8312], ["O", 0.108, 0.2658, 0.5619], ["O", 0.6391, 0.2939, 0.564], ["O", 0.2431, 0.4366, 0.9367], ["O", 0.4369, 0.4804, 0.7034], ["Si", 0.4559, 0.9565, 0.9408], ["O", 0.8279, 0.1748, 0.8971], ["O", 0.8772, 0.6234, 0.5084], ["Zr", 0.8307, 0.8625, 0.9033], ["Si", 0.9683, 0.8476, 0.5858], ["Zr", 0.3104, 0.3569, 0.8838], ["Si", 0.6056, 0.0991, 0.6389], ["Si", 0.8333, 0.4775, 0.8546], ["O", 0.2413, 0.361, 0.5068], ["O", 0.3653, 0.9761, 0.7251], ["Zr", 0.4807, 0.0739, 0.8488], ["O", 0.6959, 0.7917, 0.8001], ["O", 0.8644, 0.2294, 0.5866], ["O", 0.1712, 0.8484, 0.751], ["O", 0.3864, 0.8522, 0.5573], ["O", 0.7085, 0.4441, 0.7055], ["Zr", 0.926, 0.7191, 0.675], ["O", 0.6116, 0.5648, 0.7655], ["O", 0.2954, 0.5385, 0.8634], ["Si", 0.1811, 0.7948, 0.8499], ["O", 0.056, 0.1369, 0.8221], ["O", 0.1184, 0.6454, 0.4727], ["O", 0.7192, 0.3602, 0.7763], ["Si", 0.3379, 0.9459, 0.5253], ["O", 0.5754, 0.0441, 0.5937], ["O", 0.5354, 0.2147, 0.6432], ["O", 0.5131, 0.4591, 0.5956], ["O", 0.4833, 0.5253, 0.519], ["O", 0.2255, 0.2192, 0.9112], ["Si", 0.3555, 0.6176, 0.8297], ["O", 0.617, 0.5171, 0.9579], ["O", 0.8467, 0.457, 0.9029], ["Si", 0.7352, 0.5051, 0.6626], ["O", 0.0314, 0.8698, 0.6858], ["Si", 0.0439, 0.0014, 0.6574], ["O", 0.0232, 0.8186, 0.5416], ["Si", 0.1203, 0.1556, 0.934], ["Zr", 0.9, 0.2035, 0.6452], ["Zr", 0.0676, 0.4544, 0.6916], ["O", 0.6376, 0.5957, 0.6524], ["Si", 0.5936, 0.6004, 0.5356], ["O", 0.442, 0.6978, 0.6886], ["Si", 0.6573, 0.9076, 0.7784], ["O", 0.4087, 0.2364, 0.578], ["O", 0.155, 0.6445, 0.5707], ["Zr", 0.5534, 0.1713, 0.5334], ["O", 0.0141, 0.2451, 0.9423], ["O", 0.9252, 0.2471, 0.7669], ["Si", 0.6416, 0.4128, 0.5881], ["O", 0.7112, 0.7585, 0.8866], ["O", 0.3846, 0.2094, 0.8602], ["O", 0.1049, 0.056, 0.9007], ["O", 0.3515, 0.9032, 0.97], ["O", 0.8445, 0.9048, 0.5763]]}, "definitions": "The barrier for holes is the channel's valence edge less the insulator's, and that for electrons is the insulator's conduction edge less the channel's. By our own rule, the glass's valence edge passes over one filled level for every 20 anions, which in oxides usually puts it 0.2 to 0.7 eV under the highest, and with nitrogen can put it further. Its conduction edge passes over up to as many empty levels that are spread over fewer than ten atoms.", "run_times": ["r²SCAN and HSE06 on the channel's crystal in our DFT code (8 atoms): 28 s on 16 vCPUs (AMD EPYC).", "melt, quench and vibrations of the glass with PET-MAD, 6 runs (108 atoms): 3,154 to 3,234 s each on 4 vCPUs (AMD EPYC).", "r²SCAN relaxation of the glass in our DFT code, 6 runs (108 atoms): 109 to 678 s each on 16 vCPUs (AMD EPYC, Intel Xeon).", "levels of the glass in our DFT code, once with HSE06 and twice with dielectric-dependent PBE0, 6 runs (108 atoms): 219 to 726 s each on 16 vCPUs (AMD EPYC, Intel Xeon).", "melt and quench of the insulator on the channel with PET-MAD, 10 runs (250 atoms): 702 to 1,395 s each on 16 vCPUs (AMD EPYC, Intel Xeon).", "r²SCAN relaxation of the stack in our DFT code, 10 runs (250 atoms): 202 to 518 s each on 16 vCPUs (AMD EPYC, Intel Xeon)."]}